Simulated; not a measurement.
{"formula": "La6PN4", "space_group": "Cmcm", "property": "band gap", "method": {"name": "HSE06, without phonons or spin–orbit coupling", "program": "dft", "known_error": "In our tests HSE06 left no gap in two magnets that are measured to have one of about 1 eV or more."}, "notes": ["The calculation keeps the crystal's symmetry, so it could miss a gap that needs orbitals or charges to order, or atoms to pair."], "caution": "The crystal's structure or ground state is in some doubt; see the notes after the results.", "values": {"band_gap_eV": 0.0, "sizes_of_the_largest_moments_within_atomic_spheres_μB": {"La": 0.11}}, "structure": {"cell": {"a": 3.863, "b": 12.454, "c": 19.385}, "sites": [["La", "4a", 0, 0, 0], ["La", "4c", 0, 0.1538, 0.25], ["La", "8f", 0, 0.2785, 0.5783], ["La", "8f", 0, 0.4539, 0.1519], ["P", "4c", 0, 0.8334, 0.25], ["N", "8f", 0, 0.0829, 0.1252], ["N", "8f", 0, 0.359, 0.0393]], "relaxed_in": "r²SCAN", "starting_structure": "a calculated one from the Alexandria database"}, "ground_state": {"method": "r²SCAN", "program": "dft", "energy_above_hull_meV_per_atom": 13, "band_gap_eV": 0.0, "magnetic_order": "ferromagnetic", "kind_of_order_is_decided_in_this_method": false}, "notes_on_the_results": {"notes": ["Neither spin has a gap at the Fermi level in HSE06.", "The remaining notes are on the crystal's structure and ground state.", "The magnetic order is undecided, since a rougher run with opposed spins, which are slight within the atomic spheres, ended near or below parallel spins and wasn't followed up. DFT often gives a metal weak moments that the real one lacks, so this one's may not be real."]}, "run_times": {"this_property": ["HSE06 single point with band energies (22 atoms, 54 k-points, bands at 9 k-points, spin-polarised): 2.9 min on 32 vCPUs (AMD EPYC)."]}}